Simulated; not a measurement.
{"formula": "Ca2V(PO4)(P2O7)", "space_group": "P2_1/c", "property": "electric field gradients and quadrupole couplings", "method": {"name": "r²SCAN+U (U = 1 eV on V)", "program": "dft", "known_error": "In our tests on 74 crystals, none a known magnet or with a U, 83 quadrupole couplings lay typically 10% from the measured ones, but small ones can be far off, and in four salts with nearly degenerate d orbitals Fe's Mössbauer splittings were mostly 1.6 to 3 times too large."}, "notes": ["The gradients are for atoms at rest. Vzz is the tensor's principal value of largest size. A coupling is the size of eQVzz/h, for the isotope's tabulated quadrupole moment Q (Stone, IAEA, INDC(NDS)-0833, 2021). A site's number counts its element's sites in the structure's order.", "The gradients are those of the magnetic state, whose order, uneven filling of the orbitals or slight distortion can give a site a gradient or an asymmetry that the structure's symmetry forbids. Where it makes a site's atoms differ, the largest is given. An NQR line leaves out the hyperfine field of that order, which would split it.", "The remaining notes are on the crystal's structure and ground state.", "In our tests on oxides, the gap in r²SCAN with a U missed measured ones by 0.5 eV on average, and was about as often too wide as too narrow.", "r²SCAN+U can choose the wrong magnetic order, or give one to a crystal that really has none."], "caution": "Some of these results are doubtful; see the notes after them.", "values": {"sites": {"Ca1": {"Vzz_1e21_V_per_m2": -3.62, "asymmetry": 0.98, "isotope": "43Ca", "quadrupole_coupling_size_MHz": 3.57, "highest_NQR_line_MHz": 0.687}, "Ca2": {"Vzz_1e21_V_per_m2": -3.61, "asymmetry": 0.75, "isotope": "43Ca", "quadrupole_coupling_size_MHz": 3.56, "highest_NQR_line_MHz": 0.717}, "V": {"Vzz_1e21_V_per_m2": -6.92, "asymmetry": 0.09, "Vzz_axis": "towards a neighbouring O", "isotope": "51V", "quadrupole_coupling_size_MHz": 8.7, "highest_NQR_line_MHz": 1.86}, "P1": {"Vzz_1e21_V_per_m2": 6.05, "asymmetry": 0.11}, "P2": {"Vzz_1e21_V_per_m2": 2.47, "asymmetry": 0.82}, "P3": {"Vzz_1e21_V_per_m2": 6.35, "asymmetry": 0.65}, "O1": {"Vzz_1e21_V_per_m2": 8.2, "asymmetry": 0.56, "isotope": "17O", "quadrupole_coupling_size_MHz": 5.07, "highest_NQR_line_MHz": 1.44}, "O2": {"Vzz_1e21_V_per_m2": 8.67, "asymmetry": 0.21, "isotope": "17O", "quadrupole_coupling_size_MHz": 5.37, "highest_NQR_line_MHz": 1.6}, "O3": {"Vzz_1e21_V_per_m2": 7.65, "asymmetry": 0.09, "isotope": "17O", "quadrupole_coupling_size_MHz": 4.74, "highest_NQR_line_MHz": 1.42}, "O4": {"Vzz_1e21_V_per_m2": 7.08, "asymmetry": 0.27, "isotope": "17O", "quadrupole_coupling_size_MHz": 4.38, "highest_NQR_line_MHz": 1.3}, "O5": {"Vzz_1e21_V_per_m2": 12.8, "asymmetry": 0.44, "isotope": "17O", "quadrupole_coupling_size_MHz": 7.92, "highest_NQR_line_MHz": 2.29}, "O6": {"Vzz_1e21_V_per_m2": 8.31, "asymmetry": 0.31, "isotope": "17O", "quadrupole_coupling_size_MHz": 5.15, "highest_NQR_line_MHz": 1.52}, "O7": {"Vzz_1e21_V_per_m2": 9.01, "asymmetry": 0.54, "isotope": "17O", "quadrupole_coupling_size_MHz": 5.58, "highest_NQR_line_MHz": 1.59}, "O8": {"Vzz_1e21_V_per_m2": 9.3, "asymmetry": 0.38, "isotope": "17O", "quadrupole_coupling_size_MHz": 5.76, "highest_NQR_line_MHz": 1.68}, "O9": {"Vzz_1e21_V_per_m2": 7.93, "asymmetry": 0.26, "isotope": "17O", "quadrupole_coupling_size_MHz": 4.91, "highest_NQR_line_MHz": 1.45}, "O10": {"Vzz_1e21_V_per_m2": 8.48, "asymmetry": 0.59, "isotope": "17O", "quadrupole_coupling_size_MHz": 5.25, "highest_NQR_line_MHz": 1.49}, "O11": {"Vzz_1e21_V_per_m2": 8.49, "asymmetry": 0.26, "isotope": "17O", "quadrupole_coupling_size_MHz": 5.25, "highest_NQR_line_MHz": 1.56}}}, "structure": {"cell": {"a": 6.407, "b": 6.64, "c": 19.055, "beta": 99.13}, "sites": [["Ca", "4e", 0.1664, 0.1469, 0.0779], ["Ca", "4e", 0.1678, 0.0089, 0.7716], ["V", "4e", 0.446, 0.6457, 0.1225], ["P", "4e", 0.0716, 0.1573, 0.4112], ["P", "4e", 0.3156, 0.5085, 0.7264], ["P", "4e", 0.3292, 0.7031, 0.9509], ["O", "4e", 0.027, 0.1714, 0.9584], ["O", "4e", 0.1314, 0.558, 0.126], ["O", "4e", 0.1743, 0.6652, 0.7523], ["O", "4e", 0.1844, 0.1786, 0.2036], ["O", "4e", 0.1914, 0.5076, 0.9651], ["O", "4e", 0.1894, 0.6603, 0.4019], ["O", "4e", 0.226, 0.2082, 0.3603], ["O", "4e", 0.4093, 0.7206, 0.5256], ["O", "4e", 0.4057, 0.5785, 0.6586], ["O", "4e", 0.4811, 0.1272, 0.5829], ["O", "4e", 0.4844, 0.5381, 0.2193]], "relaxed_in": "r²SCAN+U (U = 1 eV on V)", "starting_structure": "a measured one from the Crystallography Open Database"}, "ground_state": {"method": "r²SCAN+U", "program": "dft", "energy_above_hull_meV_per_atom": 0, "magnetic_order": "ferromagnetic", "kind_of_order_is_decided_in_this_method": false}, "notes_on_the_results": {"notes": ["Among the atoms of V, Vzz lies along 2 different directions.", "By Löwdin's projections, V's d orbitals hold 3.15 electrons, and dxy + dx²−y² − (dxz + dyz)/2 − dz² is −0.65, with z along the axis of Vzz. These counts move charge from anions to cations, so they compare only between sites with like neighbours, and to about 0.03 electron. A positive imbalance makes Vzz more positive, but uneven p orbitals, which aren't counted, often outweigh it.", "Where the asymmetry is near 1, Vzz's sign and axis say little.", "The remaining notes are on the crystal's structure and ground state.", "The magnetic order is undecided, since the lowest states are too close to rank with confidence.", "The electrons with a U may settle in several states, and this is the lowest that a search found in this cell."]}, "run_times": {"this_property": ["r²SCAN+U single point with electric field gradients (68 atoms, 48 k-points, spin-polarised): 2.2 min on 16 vCPUs (AMD EPYC).", "r²SCAN+U single point (68 atoms, 48 k-points, spin-polarised): 3.1 min on 16 vCPUs (AMD EPYC).", "Together these used 85 vCPU-minutes."]}}